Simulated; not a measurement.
{"material": "amorphous Nb₀.₈Si₀.₂O₂.₄ on Si", "family": "amorphous insulators on silicon, germanium and other cubic channels", "design": {"channel": "Si", "host": "Nb", "guest": "Si", "share": 0.2, "nitrogen": 0}, "what": "one periodic stack of amorphous Nb₀.₈Si₀.₂O₂.₄ and Si(001), with two interfaces", "formula": "Nb28O100Si95", "method": "A stack is periodic, with two abrupt interfaces on Si(001), and has no native oxide, interlayer, hydrogen or fixed charge. The insulator has just enough extra anions to take the electrons of the faces' cut bonds. The insulator was melted and quenched between the faces by the learned potential PET-MAD, with every mass set to 25 u, under restraints that keep the channel whole, its back bonds free of anions, the anions apart and the film unpolarised. Then r²SCAN relaxed it for up to about eight steps at one k-point, with the channel's inner planes held, and lined up the two sides by the potentials at their atoms. The insulator's edges are medians over 6 cells of the glass alone, which PET-MAD quenched and r²SCAN relaxed. They are from PBE0 with 1/ε∞ of exact exchange, in one snapshot of PET-MAD's zero-point and 300 K vibrations. The channel's edges are HSE06's at r²SCAN's lattice, with the valence edge raised as spin–orbit coupling raises r²SCAN's. The code is our DFT code, but for the channel's lattice and spin–orbit shift and the glass's ε∞, which are VASP's.", "check_against_measurements": {"summary": "This method failed its check, against internal photoemission from one group on 12 channels and photoemission from seven groups on silicon. Between channels, a change in the insulator's conduction edge over the channel's valence edge was 0.68 eV off (root mean square), where 0.5 was allowed and predicting no change gives 0.70. A change of insulator was 0.69 eV off for electrons, against 0.64, and 0.87 for holes, against 0.92. Without silica, both were about twice as far off as predicting no change. Against internal photoemission, the conduction edges of insulators other than silica lay 0.5 eV too low on silicon, on average, and 0.5 eV too high on germanium. Barriers for holes were 0.7 eV too high on average, and Al₂O₃'s and HfO₂'s on silicon 0.9 to 2.3 eV too high. Nine of the alloy channels weren't compared, SiGe among them. The channel's gap, which the barrier for electrons subtracts, is unchecked, as are the density, the permittivity and the bonds.", "properties": {}}, "caveats": ["The potential feels no long-range field, and it sets where the ions near the interface end up, and so the interface's dipole. Melting eight pairs again in r²SCAN moved their mean barriers by up to 0.7 eV, and the standard errors leave that out.", "A stack has a gap if r²SCAN gives it over 0.3 eV at its one k-point. The others are averaged in, and the mean is unsound if they are the majority.", "By our own rule, a cell is partly crystallised if its cations' strongest Bragg peak is over half a perfect crystal's. Glassy ones have 0.15 to 0.4 of it, and some lie between.", "The hybrid's gaps of these glasses can miss those of real films by about 2 eV either way. Silica's is 9.9 eV against a measured 8.9 (Afanas'ev and Stesmans, 2000)."], "this_stack": {"electron_barrier_ev": null, "hole_barrier_ev": null, "r2scan_gap_at_one_k_point_ev": 0.073}, "mean_of_all_stacks": {"electron_barrier_ev": null, "hole_barrier_ev": null, "percent_with_a_gap": 10.0}, "partly_crystallised": false, "strongest_bragg_peak_of_the_cations": 0.241, "mean_atom_of_the_channel_faces": {"bonds_to_insulator_anions": 2.0, "bonds_to_insulator_cations": 0.0, "bonds_along_the_face": 0.0, "share_with_under_four_bonds": 0.0}, "largest_force_left_ev_angstrom": 0.133, "quench_ps": 13.8, "structure_from_learned_potential": {"lattice_angstrom": [[10.88, 0.0, 0.0], [0.0, 10.88, 0.0], [0.0, 0.0, 38.981]], "sites_fractional": [["Si", 0.0022, 0.026, 0.3503], ["Si", 0.219, 0.2194, 0.351], ["Si", 0.9681, 0.4758, 0.3509], ["Si", 0.2628, 0.7793, 0.35], ["Si", 0.4822, 0.9686, 0.3492], ["Si", 0.7728, 0.26, 0.3506], ["Si", 0.5244, 0.5287, 0.3524], ["Si", 0.7218, 0.742, 0.3481], ["Si", 0.1198, 0.3729, 0.3166], ["Si", 0.373, 0.1214, 0.3172], ["Si", 0.1174, 0.8813, 0.3158], ["Si", 0.3717, 0.6268, 0.3171], ["Si", 0.6231, 0.3737, 0.3183], ["Si", 0.8739, 0.1295, 0.3116], ["Si", 0.6161, 0.8711, 0.3105], ["Si", 0.8704, 0.6264, 0.3163], ["Si", 0.0019, 0.2521, 0.2784], ["Si", 0.248, 0.0006, 0.28], ["Si", 0.9985, 0.7492, 0.2807], ["Si", 0.2486, 0.4987, 0.2815], ["Si", 0.4983, 0.2498, 0.2817], ["Si", 0.748, 0.9995, 0.2788], ["Si", 0.4928, 0.7433, 0.2781], ["Si", 0.747, 0.4984, 0.2807], ["Si", 0.125, 0.125, 0.2442], ["Si", 0.375, 0.375, 0.2442], ["Si", 0.125, 0.625, 0.2442], ["Si", 0.375, 0.875, 0.2442], ["Si", 0.625, 0.125, 0.2442], ["Si", 0.875, 0.375, 0.2442], ["Si", 0.625, 0.625, 0.2442], ["Si", 0.875, 0.875, 0.2442], ["Si", 0.0, 0.0, 0.2093], ["Si", 0.25, 0.25, 0.2093], ["Si", 0.0, 0.5, 0.2093], ["Si", 0.25, 0.75, 0.2093], ["Si", 0.5, 0.0, 0.2093], ["Si", 0.75, 0.25, 0.2093], ["Si", 0.5, 0.5, 0.2093], ["Si", 0.75, 0.75, 0.2093], ["Si", 0.125, 0.375, 0.1744], ["Si", 0.375, 0.125, 0.1744], ["Si", 0.125, 0.875, 0.1744], ["Si", 0.375, 0.625, 0.1744], ["Si", 0.625, 0.375, 0.1744], ["Si", 0.875, 0.125, 0.1744], ["Si", 0.625, 0.875, 0.1744], ["Si", 0.875, 0.625, 0.1744], ["Si", 0.0, 0.25, 0.1395], ["Si", 0.25, 0.0, 0.1395], ["Si", 0.0, 0.75, 0.1395], ["Si", 0.25, 0.5, 0.1395], ["Si", 0.5, 0.25, 0.1395], ["Si", 0.75, 0.0, 0.1395], ["Si", 0.5, 0.75, 0.1395], ["Si", 0.75, 0.5, 0.1395], ["Si", 0.125, 0.125, 0.1047], ["Si", 0.375, 0.375, 0.1047], ["Si", 0.125, 0.625, 0.1047], ["Si", 0.375, 0.875, 0.1047], ["Si", 0.625, 0.125, 0.1047], ["Si", 0.875, 0.375, 0.1047], ["Si", 0.625, 0.625, 0.1047], ["Si", 0.875, 0.875, 0.1047], ["Si", 0.9968, 0.0017, 0.0701], ["Si", 0.2464, 0.2536, 0.0695], ["Si", 0.9964, 0.5036, 0.0709], ["Si", 0.2486, 0.7509, 0.0711], ["Si", 0.4935, 0.0036, 0.07], ["Si", 0.7449, 0.2555, 0.0708], ["Si", 0.4954, 0.5052, 0.0692], ["Si", 0.7454, 0.7535, 0.069], ["Si", 0.1184, 0.379, 0.0359], ["Si", 0.3682, 0.1292, 0.0345], ["Si", 0.1213, 0.8726, 0.0374], ["Si", 0.3675, 0.629, 0.0345], ["Si", 0.6196, 0.3801, 0.0354], ["Si", 0.869, 0.1282, 0.037], ["Si", 0.6109, 0.8733, 0.0346], ["Si", 0.8749, 0.6292, 0.0359], ["Si", 0.9717, 0.2731, 0.0029], ["Si", 0.2552, 0.9826, 0.0029], ["Si", 0.0177, 0.7355, 0.0009], ["Si", 0.2199, 0.524, 0.0016], ["Si", 0.513, 0.2378, 0.0011], ["Si", 0.7141, 0.0292, 0.006], ["Si", 0.4609, 0.776, 0.998], ["Si", 0.769, 0.4838, 0.003], ["O", 0.1954, 0.286, 0.7595], ["O", 0.7492, 0.8283, 0.3812], ["O", 0.2019, 0.7196, 0.781], ["O", 0.1281, 0.0589, 0.7977], ["Nb", 0.2156, 0.2088, 0.8022], ["Nb", 0.7516, 0.4428, 0.858], ["Nb", 0.4499, 0.6694, 0.9144], ["O", 0.6673, 0.1956, 0.7261], ["O", 0.8036, 0.9804, 0.7437], ["O", 0.4242, 0.3143, 0.5265], ["Nb", 0.4417, 0.4533, 0.8194], ["O", 0.1409, 0.4266, 0.4382], ["Nb", 0.2367, 0.3737, 0.7151], ["Nb", 0.4758, 0.4611, 0.5495], ["Nb", 0.831, 0.2462, 0.8046], ["O", 0.3138, 0.3556, 0.8269], ["O", 0.805, 0.4218, 0.811], ["Si", 0.5454, 0.6844, 0.4862], ["O", 0.0091, 0.4555, 0.8715], ["O", 0.5144, 0.3667, 0.7809], ["Nb", 0.065, 0.0605, 0.6906], ["O", 0.6754, 0.2002, 0.7963], ["O", 0.171, 0.6154, 0.8466], ["Nb", 0.3329, 0.8156, 0.6869], ["Nb", 0.5203, 0.2052, 0.7622], ["O", 0.6687, 0.9694, 0.524], ["O", 0.9719, 0.0002, 0.9224], ["O", 0.4057, 0.3908, 0.4463], ["O", 0.6109, 0.955, 0.8424], ["O", 0.8586, 0.2788, 0.8571], ["O", 0.2469, 0.1966, 0.4698], ["O", 0.1949, 0.195, 0.6917], ["O", 0.2273, 0.4529, 0.9047], ["Nb", 0.741, 0.9979, 0.3972], ["O", 0.8908, 0.7545, 0.7357], ["O", 0.6285, 0.6329, 0.3604], ["O", 0.2693, 0.2644, 0.3888], ["O", 0.2025, 0.9932, 0.9019], ["O", 0.5444, 0.7871, 0.8889], ["O", 0.2876, 0.6799, 0.9126], ["O", 0.9171, 0.9987, 0.3838], ["Nb", 0.0943, 0.1175, 0.9334], ["O", 0.9618, 0.6333, 0.6699], ["O", 0.4058, 0.1616, 0.6458], ["Si", 0.0073, 0.309, 0.864], ["Nb", 0.2977, 0.705, 0.824], ["O", 0.2618, 0.2026, 0.9292], ["Nb", 0.1385, 0.6103, 0.417], ["O", 0.1726, 0.0323, 0.9716], ["O", 0.3954, 0.7252, 0.7247], ["O", 0.6141, 0.4294, 0.567], ["O", 0.1764, 0.7419, 0.7092], ["O", 0.3725, 0.4989, 0.5908], ["Nb", 0.2583, 0.3127, 0.4353], ["O", 0.9921, 0.9044, 0.6745], ["O", 0.2597, 0.4291, 0.6675], ["O", 0.9561, 0.8772, 0.7908], ["O", 0.3727, 0.8748, 0.362], ["O", 0.8956, 0.2471, 0.7585], ["O", 0.1214, 0.6314, 0.99], ["Si", 0.4393, 0.5274, 0.4292], ["Nb", 0.3782, 0.1595, 0.5043], ["O", 0.0412, 0.9436, 0.8519], ["O", 0.7811, 0.6009, 0.8729], ["O", 0.3814, 0.1626, 0.7877], ["O", 0.4498, 0.9435, 0.689], ["O", 0.8691, 0.3766, 0.9938], ["O", 0.2609, 0.8424, 0.8525], ["O", 0.2815, 0.4541, 0.9695], ["O", 0.4291, 0.2743, 0.8925], ["O", 0.51, 0.4995, 0.6546], ["O", 0.0384, 0.0418, 0.7338], ["O", 0.5499, 0.0197, 0.7672], ["Nb", 0.824, 0.1404, 0.7266], ["O", 0.478, 0.5009, 0.9192], ["O", 0.9128, 0.1555, 0.6845], ["Nb", 0.3618, 0.1042, 0.6841], ["O", 0.0176, 0.2198, 0.9662], ["O", 0.5392, 0.5963, 0.4519], ["O", 0.3146, 0.0691, 0.5351], ["O", 0.3646, 0.5713, 0.7879], ["O", 0.7318, 0.5432, 0.9664], ["Nb", 0.6143, 0.923, 0.4853], ["O", 0.5695, 0.0019, 0.3816], ["Si", 0.144, 0.8835, 0.8768], ["O", 0.1401, 0.5103, 0.7293], ["Si", 0.5954, 0.9265, 0.8835], ["O", 0.9854, 0.5692, 0.9286], ["O", 0.4414, 0.806, 0.803], ["O", 0.4638, 0.2938, 0.9653], ["O", 0.0806, 0.7644, 0.8948], ["O", 0.6787, 0.7513, 0.486], ["O", 0.7209, 0.8102, 0.7833], ["Nb", 0.0003, 0.7497, 0.6968], ["O", 0.4146, 0.6047, 0.8497], ["O", 0.466, 0.8117, 0.4865], ["O", 0.3633, 0.4673, 0.73], ["O", 0.0621, 0.6879, 0.448], ["O", 0.1864, 0.7316, 0.3825], ["O", 0.5034, 0.5926, 0.5178], ["Nb", 0.3488, 0.1206, 0.8897], ["O", 0.8951, 0.0865, 0.8161], ["Nb", 0.3608, 0.3699, 0.9306], ["Si", 0.0074, 0.9904, 0.814], ["O", 0.4205, 0.2142, 0.7205], ["O", 0.4851, 0.0159, 0.8971], ["O", 0.7237, 0.9517, 0.9025], ["O", 0.7674, 0.969, 0.971], ["O", 0.3615, 0.8853, 0.9901], ["O", 0.7195, 0.9856, 0.4427], ["O", 0.9564, 0.8062, 0.9689], ["O", 0.3129, 0.6014, 0.429], ["O", 0.3445, 0.7076, 0.6504], ["O", 0.74, 0.1735, 0.3834], ["Nb", 0.3681, 0.5274, 0.6388], ["O", 0.4922, 0.7202, 0.9599], ["O", 0.1132, 0.1198, 0.3621], ["O", 0.6172, 0.1332, 0.993], ["O", 0.4806, 0.4878, 0.3906], ["O", 0.7679, 0.4073, 0.9071], ["O", 0.5847, 0.4242, 0.8489], ["Nb", 0.8453, 0.8891, 0.9357], ["O", 0.2862, 0.1286, 0.8476], ["O", 0.0709, 0.2779, 0.8272], ["O", 0.8689, 0.3689, 0.3622], ["O", 0.4957, 0.0698, 0.4809], ["O", 0.2265, 0.9654, 0.6792], ["O", 0.0209, 0.5355, 0.3854], ["Nb", 0.8181, 0.5648, 0.9234], ["Nb", 0.5783, 0.8979, 0.7979], ["Nb", 0.2703, 0.6232, 0.7454], ["O", 0.0548, 0.2232, 0.8948], ["Si", 0.8463, 0.8542, 0.7636], ["Nb", 0.1203, 0.5813, 0.8923], ["O", 0.7744, 0.7351, 0.9272]]}, "structure_after_r2scan": {"lattice_angstrom": [[10.88, 0.0, 0.0], [0.0, 10.88, 0.0], [0.0, 0.0, 38.981]], "sites_fractional": [["Si", 0.0068, 0.0275, 0.3481], ["Si", 0.2248, 0.2194, 0.3493], ["Si", 0.9748, 0.4744, 0.3501], ["Si", 0.2669, 0.777, 0.3488], ["Si", 0.4857, 0.9671, 0.3477], ["Si", 0.7762, 0.2615, 0.3489], ["Si", 0.5252, 0.532, 0.3499], ["Si", 0.7254, 0.7417, 0.3459], ["Si", 0.1242, 0.3729, 0.3158], ["Si", 0.3771, 0.1207, 0.3163], ["Si", 0.1201, 0.8796, 0.3154], ["Si", 0.3728, 0.6275, 0.3153], ["Si", 0.6243, 0.3743, 0.3177], ["Si", 0.8762, 0.1304, 0.3103], ["Si", 0.6189, 0.8711, 0.3091], ["Si", 0.8754, 0.6257, 0.316], ["Si", 0.0042, 0.2536, 0.2778], ["Si", 0.2491, 0.0004, 0.2797], ["Si", 1.0, 0.7496, 0.2802], ["Si", 0.2496, 0.499, 0.2804], ["Si", 0.5, 0.2504, 0.281], ["Si", 0.7495, 0.0005, 0.2781], ["Si", 0.494, 0.7442, 0.2772], ["Si", 0.7489, 0.4994, 0.2805], ["Si", 0.125, 0.125, 0.2442], ["Si", 0.375, 0.375, 0.2442], ["Si", 0.125, 0.625, 0.2442], ["Si", 0.375, 0.875, 0.2442], ["Si", 0.625, 0.125, 0.2442], ["Si", 0.875, 0.375, 0.2442], ["Si", 0.625, 0.625, 0.2442], ["Si", 0.875, 0.875, 0.2442], ["Si", 0.0, 0.0, 0.2093], ["Si", 0.25, 0.25, 0.2093], ["Si", 0.0, 0.5, 0.2093], ["Si", 0.25, 0.75, 0.2093], ["Si", 0.5, 0.0, 0.2093], ["Si", 0.75, 0.25, 0.2093], ["Si", 0.5, 0.5, 0.2093], ["Si", 0.75, 0.75, 0.2093], ["Si", 0.125, 0.375, 0.1744], ["Si", 0.375, 0.125, 0.1744], ["Si", 0.125, 0.875, 0.1744], ["Si", 0.375, 0.625, 0.1744], ["Si", 0.625, 0.375, 0.1744], ["Si", 0.875, 0.125, 0.1744], ["Si", 0.625, 0.875, 0.1744], ["Si", 0.875, 0.625, 0.1744], ["Si", 0.0, 0.25, 0.1395], ["Si", 0.25, 0.0, 0.1395], ["Si", 0.0, 0.75, 0.1395], ["Si", 0.25, 0.5, 0.1395], ["Si", 0.5, 0.25, 0.1395], ["Si", 0.75, 0.0, 0.1395], ["Si", 0.5, 0.75, 0.1395], ["Si", 0.75, 0.5, 0.1395], ["Si", 0.125, 0.125, 0.1047], ["Si", 0.375, 0.375, 0.1047], ["Si", 0.125, 0.625, 0.1047], ["Si", 0.375, 0.875, 0.1047], ["Si", 0.625, 0.125, 0.1047], ["Si", 0.875, 0.375, 0.1047], ["Si", 0.625, 0.625, 0.1047], ["Si", 0.875, 0.875, 0.1047], ["Si", 0.0003, 0.9989, 0.0697], ["Si", 0.2505, 0.2503, 0.0691], ["Si", 0.0006, 0.4996, 0.07], ["Si", 0.2516, 0.7479, 0.0706], ["Si", 0.4974, 0.0007, 0.0698], ["Si", 0.7504, 0.2521, 0.0699], ["Si", 0.5011, 0.5006, 0.0686], ["Si", 0.7504, 0.749, 0.0687], ["Si", 0.1247, 0.3746, 0.0344], ["Si", 0.3745, 0.1268, 0.0336], ["Si", 0.1261, 0.8709, 0.0362], ["Si", 0.3727, 0.6242, 0.034], ["Si", 0.6292, 0.3786, 0.0334], ["Si", 0.8756, 0.1249, 0.0353], ["Si", 0.6186, 0.8716, 0.0346], ["Si", 0.8804, 0.6256, 0.034], ["Si", 0.9812, 0.2672, 0.0005], ["Si", 0.2649, 0.9778, 0.002], ["Si", 0.0281, 0.7294, 0.9999], ["Si", 0.2281, 0.5189, 0.9999], ["Si", 0.5249, 0.2312, 0.0007], ["Si", 0.7219, 0.0238, 0.0044], ["Si", 0.4684, 0.7741, 0.9996], ["Si", 0.7822, 0.4783, 0.9997], ["O", 0.2405, 0.2789, 0.7549], ["O", 0.7552, 0.8294, 0.3786], ["O", 0.2448, 0.7113, 0.7762], ["O", 0.1712, 0.0519, 0.7915], ["Nb", 0.2551, 0.2034, 0.7977], ["Nb", 0.7996, 0.4428, 0.8523], ["Nb", 0.4744, 0.6678, 0.9164], ["O", 0.7031, 0.1806, 0.7201], ["O", 0.8435, 0.9711, 0.7377], ["O", 0.458, 0.3065, 0.5236], ["Nb", 0.4836, 0.4472, 0.8151], ["O", 0.1588, 0.4208, 0.4375], ["Nb", 0.2921, 0.3637, 0.7101], ["Nb", 0.5234, 0.4476, 0.5458], ["Nb", 0.8701, 0.2438, 0.7983], ["O", 0.3575, 0.3466, 0.8219], ["O", 0.8534, 0.4188, 0.8049], ["Si", 0.5783, 0.6767, 0.4829], ["O", 0.0367, 0.4498, 0.8652], ["O", 0.5522, 0.3584, 0.7747], ["Nb", 0.105, 0.0581, 0.6844], ["O", 0.7143, 0.1961, 0.7908], ["O", 0.2063, 0.6068, 0.8413], ["Nb", 0.378, 0.8095, 0.6824], ["Nb", 0.5599, 0.1985, 0.7577], ["O", 0.7149, 0.9571, 0.5218], ["O", 0.9911, 0.9952, 0.9203], ["O", 0.42, 0.392, 0.4437], ["O", 0.6418, 0.9393, 0.8398], ["O", 0.8952, 0.2701, 0.8506], ["O", 0.2755, 0.1898, 0.4688], ["O", 0.2365, 0.188, 0.6858], ["O", 0.252, 0.4508, 0.9007], ["Nb", 0.7469, 0.9984, 0.3948], ["O", 0.9308, 0.7464, 0.73], ["O", 0.6299, 0.6348, 0.3582], ["O", 0.2798, 0.2621, 0.3869], ["O", 0.2274, 0.9894, 0.8975], ["O", 0.566, 0.7803, 0.8882], ["O", 0.314, 0.6757, 0.9088], ["O", 0.9221, 0.9991, 0.3815], ["Nb", 0.1145, 0.1131, 0.9314], ["O", 0.0064, 0.6323, 0.6639], ["O", 0.4459, 0.1528, 0.6402], ["Si", 0.0423, 0.3014, 0.8593], ["Nb", 0.335, 0.6963, 0.82], ["O", 0.2822, 0.1992, 0.9273], ["Nb", 0.1474, 0.6056, 0.4169], ["O", 0.19, 0.0248, 0.9683], ["O", 0.4376, 0.722, 0.7203], ["O", 0.6625, 0.4058, 0.5614], ["O", 0.2203, 0.732, 0.7035], ["O", 0.425, 0.4918, 0.5873], ["Nb", 0.2756, 0.3066, 0.434], ["O", 0.0406, 0.8983, 0.6693], ["O", 0.3107, 0.4159, 0.6625], ["O", 1.0, 0.8719, 0.7839], ["O", 0.3766, 0.873, 0.3604], ["O", 0.929, 0.2449, 0.7513], ["O", 0.1301, 0.6258, 0.9876], ["Si", 0.4464, 0.5311, 0.4275], ["Nb", 0.4023, 0.1506, 0.504], ["O", 0.0763, 0.9408, 0.8457], ["O", 0.8216, 0.6, 0.8675], ["O", 0.4223, 0.1546, 0.7829], ["O", 0.4942, 0.939, 0.6835], ["O", 0.88, 0.3699, 0.9893], ["O", 0.2946, 0.8362, 0.8473], ["O", 0.29, 0.4513, 0.9668], ["O", 0.4495, 0.2731, 0.8908], ["O", 0.5603, 0.4896, 0.6499], ["O", 0.0736, 0.0448, 0.7276], ["O", 0.5906, 0.011, 0.7643], ["Nb", 0.8625, 0.1313, 0.7204], ["O", 0.4966, 0.4989, 0.9182], ["O", 0.9479, 0.1436, 0.678], ["Nb", 0.405, 0.0973, 0.6791], ["O", 0.0335, 0.2139, 0.9636], ["O", 0.5556, 0.5975, 0.4475], ["O", 0.3357, 0.0693, 0.5364], ["O", 0.4049, 0.5608, 0.7829], ["O", 0.7545, 0.5383, 0.9618], ["Nb", 0.6478, 0.9151, 0.4842], ["O", 0.5741, 0.0014, 0.3799], ["Si", 0.177, 0.8803, 0.8714], ["O", 0.1905, 0.4984, 0.7248], ["Si", 0.6182, 0.9188, 0.8811], ["O", 0.013, 0.5656, 0.9229], ["O", 0.4824, 0.7932, 0.7979], ["O", 0.4781, 0.2916, 0.9646], ["O", 0.1121, 0.7595, 0.888], ["O", 0.7116, 0.7431, 0.4806], ["O", 0.7631, 0.8032, 0.7792], ["Nb", 0.0445, 0.7452, 0.692], ["O", 0.4512, 0.5947, 0.8443], ["O", 0.4993, 0.8025, 0.4875], ["O", 0.4152, 0.4661, 0.7239], ["O", 0.0669, 0.6851, 0.4467], ["O", 0.195, 0.7245, 0.3815], ["O", 0.5512, 0.5783, 0.5142], ["Nb", 0.3726, 0.1189, 0.8871], ["O", 0.9374, 0.0837, 0.8073], ["Nb", 0.3786, 0.3649, 0.93], ["Si", 0.0485, 0.9856, 0.8073], ["O", 0.4548, 0.2156, 0.7155], ["O", 0.5077, 0.012, 0.8924], ["O", 0.7435, 0.9496, 0.9008], ["O", 0.7801, 0.9611, 0.9698], ["O", 0.3692, 0.8799, 0.9884], ["O", 0.7335, 0.9845, 0.4409], ["O", 0.9706, 0.7979, 0.9664], ["O", 0.3208, 0.6055, 0.431], ["O", 0.3928, 0.6992, 0.6466], ["O", 0.7432, 0.1738, 0.3814], ["Nb", 0.4177, 0.5195, 0.6349], ["O", 0.5094, 0.7182, 0.9617], ["O", 0.1172, 0.1216, 0.3599], ["O", 0.6247, 0.1253, 0.9896], ["O", 0.4748, 0.495, 0.3877], ["O", 0.8038, 0.4056, 0.9009], ["O", 0.6325, 0.4205, 0.8419], ["Nb", 0.8634, 0.8869, 0.9344], ["O", 0.321, 0.1248, 0.8439], ["O", 0.1124, 0.2714, 0.823], ["O", 0.8733, 0.3689, 0.3605], ["O", 0.5215, 0.0546, 0.4838], ["O", 0.2705, 0.9602, 0.676], ["O", 0.0317, 0.5291, 0.3848], ["Nb", 0.8453, 0.5629, 0.92], ["Nb", 0.6184, 0.8873, 0.7945], ["Nb", 0.3143, 0.614, 0.7409], ["O", 0.0839, 0.2172, 0.8909], ["Si", 0.8863, 0.8459, 0.7582], ["Nb", 0.1492, 0.5778, 0.8872], ["O", 0.7995, 0.732, 0.9213]]}, "definitions": "The barrier for holes is the channel's valence edge less the insulator's, and that for electrons is the insulator's conduction edge less the channel's. By our own rule, the glass's valence edge passes over one filled level for every 20 anions, which in oxides usually puts it 0.2 to 0.7 eV under the highest, and with nitrogen can put it further. Its conduction edge passes over up to as many empty levels that are spread over fewer than ten atoms.", "notes_on_the_results": {"why_null": "Most of this design's stacks have no gap, so charge can cross their interfaces and pin the line-up. The mean barriers are left null, as are those of each stack with no gap."}, "run_times": ["r²SCAN and HSE06 on the channel's crystal in our DFT code (8 atoms): 26 s on 16 vCPUs (Intel Xeon).", "melt, quench and vibrations of the glass with PET-MAD, 6 runs (102 atoms): 1,927 to 2,257 s each on 4 vCPUs (AMD EPYC).", "r²SCAN relaxation of the glass in our DFT code, 6 runs (102 atoms): 293 to 1,144 s each on 16 vCPUs (AMD EPYC, Intel Xeon).", "levels of the glass in our DFT code, once with HSE06 and twice with dielectric-dependent PBE0, 6 runs (102 atoms): 356 to 1,213 s each on 16 vCPUs (AMD EPYC, Intel Xeon).", "melt and quench of the insulator on the channel with PET-MAD, 10 runs (223 atoms): 582 to 1,445 s each on 16 vCPUs (AMD EPYC, Intel Xeon).", "r²SCAN relaxation of the stack in our DFT code, 10 runs (223 atoms): 152 to 342 s each on 16 vCPUs (AMD EPYC, Intel Xeon)."]}